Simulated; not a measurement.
{"formula": "KNaGdNbO5", "space_group": "P4/nmm", "property": "surface energy and band edges", "of": {"face": "(0 0 1)", "termination": "half a plane of K, with O at 0.29 Å beneath it as cut"}, "method": {"name": "r²SCAN on a slab, with HSE06 for the band edges that are marked so", "program": "dft", "known_error": "Magnets with a gap are untested, and on ten faces of other crystals ionisation energies were on average 0.8 eV too low in r²SCAN and 0.4 eV off in HSE06, and up to 1.7 and 1.1 too low."}, "notes": ["The slab was started in the crystal's magnetic order, and no other was tried at the face.", "The band edges are the crystal's own, and leave out the face's states in the gap.", "The moments are sizes, for each element's outermost atoms, however deep those lie. Each is within a sphere whose radius is about 0.4 of its atom's shortest bond, so a change in that bond at the face changes the value by that alone.", "The cut leaves half of one plane on each side, and a face that ends in a whole plane can have very different values.", "The cut breaks 37.5 K–O (2.84 to 3.39 Å) and 6.2 Na–O (2.28 Å) bonds per nm², for the two new faces together.", "The slab's atoms weren't shaken in DFT, so any distortion that orders the orbitals at the face may have been missed. In our tests with a U on six faces whose ions have a choice of orbitals, shaking lowered two surface energies, by 12 and 23%.", "The slab is bare and stoichiometric. A learned potential (PET-OMat, with Tb for Gd) chose its cut and starting positions, from which r²SCAN relaxed it, with its middle held. A reconstruction may have been missed.", "The remaining notes are on the crystal's structure and ground state.", "In a wide-gap oxide of Ti, V, Nb, Ta, Mo or W, the gap in r²SCAN is typically 0 to 15% below the measured edge of absorption, by our tests.", "r²SCAN can choose the wrong magnetic order, or give one to a crystal that really has none."], "caution": "Some of these results are doubtful; see the notes after them.", "structure": {"origin_choice": 2, "cell": {"a": 5.659, "c": 8.219}, "sites": [["K", "2a", 0.75, 0.25, 0], ["Na", "2c", 0.25, 0.25, 0.2415], ["Gd", "2b", 0.75, 0.25, 0.5], ["Nb", "2c", 0.25, 0.25, 0.74], ["O", "2c", 0.25, 0.25, 0.9643], ["O", "8j", 0.0179, 0.0179, 0.6675]], "relaxed_in": "r²SCAN", "starting_structure": "a calculated one from the Materials Project", "slab": {"atoms": 54, "thickness_A": 24.7, "surface_cell": {"a": 5.66, "b": 5.66, "gamma": 90.0}}}, "values": {"surface_energy_J_per_m2": 0.64, "ionisation_energy_eV": 3.84, "electron_affinity_eV": 0.23, "ionisation_energy_hse06_eV": 4.69, "electron_affinity_hse06_eV": -0.04, "gap_at_face_eV": 3.07, "empty_surface_states_below_conduction_bottom_eV": 0.54, "tensile_surface_stress_averaged_over_directions_N_per_m": 0.0, "outer_atoms_move_out_from_slab_middle_A": {"K": -0.37}, "moment_within_spheres_of_topmost_atoms_μB": {"Gd": 6.89}, "their_moment_within_spheres_in_the_crystal_μB": {"Gd": 6.9}}, "ground_state": {"method": "r²SCAN", "program": "dft", "energy_above_hull_meV_per_atom": 0, "magnetic_order": "ferromagnetic", "kind_of_order_is_decided_in_this_method": false}, "notes_on_the_results": {"notes": ["The lowest of the face's empty states lies only 0.77 eV under the vacuum level, and so may reach well outside the face.", "The remaining notes are on the crystal's structure and ground state.", "The magnetic order is undecided, since the lowest states are too close to rank with confidence.", "The gap depends on the order: in r²SCAN and on the same k-points, another state, with opposed spins and no net moment, has a gap that is 0.31 eV wider."]}, "run_times": {"this_property": ["The learned potential PET-OMat, first guess at the structure, which DFT may not use (18 atoms): 9 s on 4 vCPUs (Intel Xeon).", "The learned potential PET-OMat, screening and relaxations of candidate slabs, 4 runs: from 1.8 min (at most 96 atoms, 1 face) to 6.9 min (at most 96 atoms, 12 faces) on 16 vCPUs, summing to 15 min.", "r²SCAN relaxation in a fixed cell (54 atoms, 6 k-points, spin-polarised, cell with vacuum, 7 steps): 6 s on one H100 GPU.", "r²SCAN relaxation in a fixed cell, 5 runs (spin-polarised, cell with vacuum): from 23 s (36 atoms, 9 k-points, 5 steps) to 1.9 min (90 atoms, 6 k-points, 6 steps) on 16 vCPUs (AMD EPYC), summing to 4.4 min.", "r²SCAN single point (54 atoms, 12 k-points, spin-polarised, cell with vacuum): 4 s on one H100 GPU.", "r²SCAN single point, 3 runs (18 atoms, spin-polarised): from 17 s (48 k-points) to 45 s (72 k-points) on 4 vCPUs, summing to 89 s.", "r²SCAN single point, 8 runs (spin-polarised, cell with vacuum): from 18 s (36 atoms, 9 k-points) to 76 s (90 atoms, 12 k-points) on 16 vCPUs (AMD EPYC), summing to 4.8 min.", "r²SCAN single point with band energies, 3 runs (spin-polarised, cell with vacuum): from 79 s (54 atoms, 12 k-points, bands at 22 k-points) to 3.6 min (90 atoms, 12 k-points, bands at 18 k-points) on 16 vCPUs (AMD EPYC), summing to 6.4 min.", "r²SCAN single point with band energies (18 atoms, 32 k-points, bands at 1 k-point, spin-polarised): 15 s on 4 vCPUs (AMD EPYC).", "HSE06 single point (18 atoms, 32 k-points, spin-polarised): 30 s on 16 vCPUs (AMD EPYC).", "HSE06 single point, 3 runs (spin-polarised, cell with vacuum): from 2.0 min (36 atoms, 9 k-points) to 3.5 min (54 atoms, 6 k-points) on 16 vCPUs (AMD EPYC), summing to 7.7 min.", "Together these used 10 vCPU-hours and 10 s of an H100.", "These runs were for 3 cuts of its faces together."]}}